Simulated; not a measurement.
{"formula": "Ti3CoNi2", "space_group": "P4/mmm", "property": "magnetic ground state among collinear orders", "method": {"name": "r²SCAN", "program": "dft", "known_error": "On metals of V to Ni other than oxides and halides in our tests, it told rightly whether a magnet has a net moment or is an antiferromagnet in 82 of 96, made strong magnets' net moments 14% too large on average, and gave moments to 13 of 22 that have no magnetic order. Its competing phases and elements may have used any of our builds. Put on one zero, their energies agreed within 0.13 meV per atom in nine of ten, but about one magnetic run in fifty ended in another state."}, "notes": ["The moments are spins alone, and a site's is that within a sphere whose radius is about 0.4 of its atom's shortest bond.", "A label such as Ti1 counts that element's sites, in the structure's order.", "Moments that are too large can reverse the polarisation's sign, as they do in iron.", "r²SCAN puts the magnetic metals Cr, Fe and Co too low in energy beside many of their compounds, so one that has been made can seem unstable, most of all where that element is among its competing phases.", "In our tests r²SCAN made most magnetic metals' net moments too large, a few by over half. A weak moment can be several times too large, and even a large one may not be real."], "caution": "Some of these results are doubtful; see the notes after them.", "structure": {"cell": {"a": 2.955, "c": 9.209}, "sites": [["Ti", "1a", 0, 0, 0], ["Ti", "2g", 0, 0, 0.3357], ["Co", "1d", 0.5, 0.5, 0.5], ["Ni", "2h", 0.5, 0.5, 0.1824]], "relaxed_in": "r²SCAN", "starting_structure": "a calculated one from the Alexandria database"}, "values": {"magnetic_order": "ferrimagnetic", "kind_of_order_is_decided_in_this_method": true, "net_moment_μB_per_formula_unit": 0.12, "magnetisation_T": 0.017, "site_moments_μB": {"Ti1": 0.59, "Ti2": 0.14, "Co": -1.39, "Ni": 0.11}, "spin_polarisation_at_fermi_level_percent": -20, "list_of_orders": [{"order": "the ground state's order (spins opposed in none of the Ti1–Ti1 pairs at 2.95 Å, none of the Co–Co pairs at 2.95 Å and all of the Co–Ti1 pairs at 5.07 Å)", "energy_meV_per_magnetic_atom": -11.4}, {"order": "parallel spins (0.4 μB on Ti)", "energy_meV_per_magnetic_atom": 0}, {"order": "spins opposed in none of the Ti1–Ti1 pairs at 2.95 Å, none of the Co–Co pairs at 2.95 Å and half of the Co–Ti1 pairs at 5.07 Å", "energy_meV_per_magnetic_atom": 3.8}]}, "ground_state": {"method": "r²SCAN", "program": "dft", "energy_above_hull_meV_per_atom": 47}, "notes_on_the_results": {"notes": ["By their coarse meshes of k-points, the list's energies can be several meV off.", "The polarisation is averaged over about 0.1 eV, and is negative since it favours the minority spin.", "No state is clearly lower than this one, of those found from ten collinear starts. The list's distances and energies, per Co, are from rougher runs with fewer k-points, on the structure relaxed from parallel spins. With the two compared states relaxed and with the full k-points, this state lies 9.1 meV per Co below parallel spins. The list leaves out further states, from +45 up."]}}